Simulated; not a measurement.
{"formula": "V3Mo3Sb2", "space_group": "R32", "property": "surface energy and work function", "of": {"face": "(1 0 -1 1)", "termination": "half a plane of V, with VMoSb at 1.25 Å beneath it as cut"}, "method": {"name": "r²SCAN on a slab", "program": "dft", "known_error": "In our r²SCAN tests, work functions were 0.2 eV too low on average and up to 0.7 (37 faces of 16 crystals), and five elements' mean surface energies within 21% of measurement; compounds' are untested."}, "notes": ["The surface stress is rough: in our test on one face of a metal, it went from 0.8 to 1.9 N/m with the mesh and the thickness.", "The cut leaves half of one plane on each side, and a face that ends in a whole plane can have very different values.", "The cut breaks 20.1 V–Mo (2.50 to 3.08 Å), 16.0 V–Sb (2.75 to 2.79 Å), 12.0 V–V (3.04 to 3.11 Å), 8.0 Mo–Sb (2.79 Å) and 4.0 Mo–Mo (3.07 Å) bonds per nm², for the two new faces together.", "The slab is bare and stoichiometric. A learned potential (PET-OMat) chose its cut and starting positions, from which r²SCAN relaxed it. A reconstruction may have been missed, and no other thickness was tried.", "The values leave out spin–orbit coupling."], "structure": {"cell": {"a": 7.067, "c": 8.635}, "sites": [["V", "9d", 0.2537, 0, 0], ["Mo", "9e", 0.7528, 0, 0.5], ["Sb", "6c", 0, 0, 0.2422]], "relaxed_in": "r²SCAN", "starting_structure": "a guess, made by putting other elements into another crystal's structure, and relaxing or resizing it with learned potentials", "slab": {"atoms": 48, "thickness_A": 15.0, "surface_cell": {"a": 7.06, "b": 7.07, "gamma": 90.0}}}, "values": {"surface_energy_J_per_m2": 1.98, "work_function_eV": 3.98, "tensile_surface_stress_averaged_over_directions_N_per_m": 2.2, "outer_atoms_move_out_from_slab_middle_A": {"V": -0.37}}, "ground_state": {"method": "r²SCAN", "program": "dft", "energy_above_hull_meV_per_atom": 35, "magnetic_order": "none"}, "notes_on_the_results": {"notes": ["Another cut of this face gives 2.11 J/m², as the mean of its two sides."]}, "run_times": {"this_property": ["The learned potential PET-OMat, first guess at the structure, which DFT may not use (8 atoms): 7 s on 4 vCPUs (AMD EPYC).", "The learned potential PET-OMat, screening and relaxations of candidate slabs, 3 runs (at most 112 atoms): from 46 s (1 face) to 3.5 min (12 faces) on 16 vCPUs (AMD EPYC), summing to 5.0 min.", "r²SCAN relaxation in a fixed cell, 5 runs (cell with vacuum): from 52 s (24 atoms, 48 k-points, 8 steps) to 2.5 min (48 atoms, 36 k-points, 6 steps) on 16 vCPUs, summing to 8.3 min.", "r²SCAN single point, 8 runs: from 51 s (8 atoms, 1,672 k-points) to 2.9 min (48 atoms, 64 k-points, cell with vacuum) on 16 vCPUs (Intel Xeon), summing to 12 min.", "r²SCAN single point (8 atoms, 1,573 k-points): 95 s on 4 vCPUs (Intel Xeon).", "Together these used 6.8 vCPU-hours.", "These runs were for 5 cuts of its faces together."]}}